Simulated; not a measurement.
{"formula": "MnF3", "space_group": "P321", "property": "electric field gradients and quadrupole couplings", "method": {"name": "r²SCAN+U (U = 1.7 eV on Mn)", "program": "dft", "known_error": "In our tests on 74 crystals, none a known magnet or with a U, 83 quadrupole couplings lay typically 10% from the measured ones, but small ones can be far off, and in four salts with nearly degenerate d orbitals Fe's Mössbauer splittings were mostly 1.6 to 3 times too large."}, "notes": ["The gradients are for atoms at rest. Vzz is the tensor's principal value of largest size. A coupling is the size of eQVzz/h, for the isotope's tabulated quadrupole moment Q (Stone, IAEA, INDC(NDS)-0833, 2021). A site's number counts its element's sites in the structure's order.", "The gradients are those of the magnetic state, whose order, uneven filling of the orbitals or slight distortion can give a site a gradient or an asymmetry that the structure's symmetry forbids. Where it makes a site's atoms differ, the largest is given. An NQR line leaves out the hyperfine field of that order, which would split it.", "The remaining notes are on the crystal's structure and ground state.", "In our tests on five chlorides and bromides, the gap in r²SCAN with a U was up to 1.5 eV too narrow. We have tested no fluoride, whose gap may be several eV too narrow.", "r²SCAN+U can choose the wrong magnetic order, or give one to a crystal that really has none."], "caution": "The crystal's structure or ground state is in some doubt; see the notes after the results.", "values": {"sites": {"Mn1": {"Vzz_1e21_V_per_m2": 4.56, "asymmetry": 0.04, "Vzz_axis": "towards a neighbouring F", "isotope": "55Mn", "quadrupole_coupling_size_MHz": 36.4, "highest_NQR_line_MHz": 10.9}, "Mn2": {"Vzz_1e21_V_per_m2": -5.39, "asymmetry": 0.24, "Vzz_axis": "at 86° to its shortest bond (to F)", "isotope": "55Mn", "quadrupole_coupling_size_MHz": 43.0, "highest_NQR_line_MHz": 12.8}, "F1": {"Vzz_1e21_V_per_m2": 13.8, "asymmetry": 0.29}, "F2": {"Vzz_1e21_V_per_m2": 13.8, "asymmetry": 0.26}, "F3": {"Vzz_1e21_V_per_m2": 14.0, "asymmetry": 0.21}}}, "structure": {"cell": {"a": 8.404, "c": 4.613}, "sites": [["Mn", "3e", 0.3328, 0, 0], ["Mn", "3f", 0.664, 0, 0.5], ["F", "6g", 0.0974, 0.5559, 0.2603], ["F", "6g", 0.1141, 0.8751, 0.2639], ["F", "6g", 0.2034, 0.4324, 0.7735]], "relaxed_in": "r²SCAN+U (U = 1.7 eV on Mn)", "starting_structure": "a calculated one from the Materials Project"}, "ground_state": {"method": "r²SCAN+U", "program": "dft", "energy_above_hull_meV_per_atom": 19, "magnetic_order": "ferromagnetic"}, "notes_on_the_results": {"notes": ["By Löwdin's projections, Mn1's d orbitals hold 4.84 electrons, and dxy + dx²−y² − (dxz + dyz)/2 − dz² is +0.46, with z along the axis of Vzz; Mn2's d orbitals hold 4.84 electrons, and dxy + dx²−y² − (dxz + dyz)/2 − dz² is −0.47, with z along the axis of Vzz. These counts move charge from anions to cations, so they compare only between sites with like neighbours, and to about 0.03 electron. A positive imbalance makes Vzz more positive, but uneven p orbitals, which aren't counted, often outweigh it.", "The remaining notes are on the crystal's structure and ground state.", "The crystal lies 19 meV per atom above another structure of this formula, a measured one (COD 2310706) in space group C2/c.", "The gap depends on the magnetic order: on the k-points of the final runs in r²SCAN+U, an order with opposed spins at +13.6 meV per Mn has a gap about 0.4 eV wider than the given order's.", "The electrons with a U may settle in several states, and this is the lowest that a search found in this cell."]}, "run_times": {"this_property": ["r²SCAN+U single point with electric field gradients (24 atoms, 180 k-points, spin-polarised): 49 s on 16 vCPUs (AMD EPYC).", "r²SCAN+U single point (24 atoms, 180 k-points, spin-polarised): 56 s on 16 vCPUs (Intel Xeon).", "Together these used 28 vCPU-minutes."]}}